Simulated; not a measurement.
{"material": "amorphous SiO₂/largely crystalline HfO₂ with an oxide layer of 50% Nb and 50% Sc", "family": "dipole layers between amorphous silica and largely crystalline hafnia", "design": {"dopant": "Sc", "codopant": "Nb", "share": 50}, "added_cations_1e14_per_cm2": {"Nb": 3.63, "Sc": 3.63}, "method": "Learned potentials made this structure. NEP89 quenched the two films, and PET-MAD relaxed them, and then, with every mass set to 25 u, melted the middle of the stack at 5000 K, held it at 3200 K for 4.5 ps, cooled it to 1400 K in 9 ps and then to 100 K, and relaxed it. r²SCAN at 500 eV (PAW, Γ point, dipole correction) then relaxed it for up to 12 steps, towards 0.12 eV/Å. Atoms tagged 0 stayed where the potentials put them, and those tagged 2 moved as one body. The undoped stacks' and crystalline oxides' values were calculated beforehand in the DFT code, with the same PAW files. A threshold shift is the vacuum step of a blank, which is the same stack with a layer of HfO₂, less this stack's.", "check_against_measurements": "This method missed its check: for six elements, differences between mean shifts were 0.32 V off, where 0.25 was allowed and predicting no change gives 0.44. That supports a large change's direction, and not its size. The other quantities are unchecked. No measured shift was compared for Nb. Measured with Sc alone, in other stacks: −0.05 V for a whole film of its oxide, with fixed charge taken out (Adachi et al., ECS Transactions 11(4), 157, 2007).", "limits": "There is no silicon channel, gate metal or fixed charge, and the layer was put at the interface by hand. The potentials have no explicit long-range electrostatics. PET-MAD's energies favour large dipoles more than r²SCAN's do, so it probably exaggerates differences between layers. The slab's free faces can set its gap. The melt's height is fixed by an assumed volume for each oxide, which the added thickness mostly repeats.", "note": "This is one small glass. Its step scatters from glass to glass by 0.6 to 1.2 V, depending on the layer, so only the mean of many is a prediction. A state's shares are as the DFT code divides it among the atoms, and another division would give other shares.", "zero_of_the_shifts": "The blank only adds HfO₂ to HfO₂, which should shift nothing, yet its vacuum step lies 0.26 ± 0.05 V from that of the stack with no layer, for an unknown cause. So the zero of these shifts is unsure by about that much, and those from the blank were mostly more negative than the measured ones. This layer's mean shift is negative from the blank and positive from the stack with no layer, so the calculation doesn't show which way it moves a threshold.", "threshold_shift_of_all_cells_V": {"mean": -0.1, "standard_error": 0.065, "cells": 128, "mean_from_the_stack_with_no_layer": 0.164}, "r2SCAN": {"vacuum_step_hafnia_less_silica_eV": -0.986, "slab_gap_eV": 3.024, "highest_filled_state_shares": {"O": 0.96, "Si": 0.0, "Hf": 0.04, "Sc": 0.0, "Nb": 0.0}, "lowest_empty_state_shares": {"O": 0.31, "Si": 0.02, "Hf": 0.02, "Sc": 0.08, "Nb": 0.57}, "threshold_shift_V": 0.252, "largest_force_left_eV_per_angstrom": 0.071, "dopants": {"Nb": {"effective_coordination_number": 4.2, "oxygen_bond_angstrom": 1.888, "share_of_its_oxygens_on_Si": 0.22, "share_of_its_oxygens_on_Hf": 0.56}, "Sc": {"effective_coordination_number": 5.11, "oxygen_bond_angstrom": 2.08, "share_of_its_oxygens_on_Si": 0.28, "share_of_its_oxygens_on_Hf": 0.61}}, "Si_O_Si_bridges": 42, "oxygens_on_one_Si": 12, "O_O_bonds": 0}, "structure_from_the_learned_potentials": {"cell_angstrom": [10.5, 10.5, 29.0], "elements": "O O Si O O O O O O O Si O O O Si Si O O Si Si O O Si Si O O Si O Si Si O Si Si Si Si Si O Si Si O Si O Si O O O O O Si O O O O O O Si O O O O O O O Si O O Si O O O O O O Hf Hf Hf O O O Hf O O O O O Hf O O O Hf Hf Hf O O O Hf O O O O O Hf O O O O O O O Hf O O O O Hf O Hf O O Hf Hf O O O Hf O O O O O Hf O Hf Hf Hf Hf O Hf O O O Hf O Hf O O O O O O O O Sc Sc Nb Nb Nb O O O Sc O O Sc O Nb O O", "tags": "101000101101001011110110100000111000111111111010111100001000001000010111221122212111221111121222212112122121221211111212211122222221111211122221111111111111111111111111", "positions_angstrom": [[8.633, 8.635, 9.984], [10.096, 2.97, 5.959], [1.984, 0.632, 11.182], [10.276, 7.886, 8.082], [8.275, 9.634, 7.439], [0.673, 5.413, 7.2], [7.972, 3.237, 10.194], [6.567, 9.819, 5.294], [1.137, 6.286, 9.64], [7.259, 1.227, 15.598], [7.968, 6.648, 6.308], [5.96, 5.514, 13.572], [10.433, 0.871, 7.503], [6.603, 4.826, 8.3], [7.046, 5.645, 12.347], [10.237, 1.318, 5.949], [5.68, 8.399, 13.508], [9.936, 1.168, 14.586], [6.328, 9.564, 12.574], [1.569, 5.021, 10.552], [8.426, 7.992, 5.452], [2.964, 1.87, 10.803], [6.091, 1.453, 14.519], [3.906, 7.888, 7.858], [1.982, 5.421, 12.028], [9.047, 0.356, 5.324], [1.273, 0.52, 8.334], [5.052, 3.951, 6.478], [8.095, 9.594, 5.826], [8.754, 8.41, 8.39], [4.625, 1.345, 15.231], [4.077, 8.871, 10.883], [2.996, 2.699, 9.404], [2.573, 0.771, 5.794], [4.541, 2.48, 6.929], [5.128, 10.182, 5.959], [2.999, 9.922, 11.485], [0.718, 1.859, 13.891], [8.629, 8.28, 11.575], [7.557, 7.096, 11.922], [7.2, 4.666, 9.779], [5.563, 9.454, 11.141], [5.43, 4.154, 14.283], [2.765, 4.256, 9.745], [0.276, 3.982, 10.713], [2.347, 10.496, 7.23], [6.026, 0.46, 13.272], [4.578, 6.407, 7.709], [9.403, 4.021, 9.894], [0.439, 3.506, 13.83], [6.265, 5.042, 11.045], [8.539, 5.547, 18.508], [7.896, 7.128, 7.877], [5.435, 1.147, 6.641], [3.135, 2.264, 6.133], [9.962, 4.317, 6.921], [7.923, 9.531, 12.351], [4.354, 2.448, 8.536], [2.32, 7.533, 7.619], [6.473, 6.124, 5.951], [8.878, 5.3, 6.198], [1.109, 0.936, 5.114], [3.972, 8.511, 9.34], [0.96, 6.769, 8.094], [9.624, 3.639, 8.368], [4.681, 8.892, 6.844], [5.628, 5.337, 7.101], [1.767, 2.088, 8.575], [3.78, 10.468, 5.035], [10.047, 8.053, 12.299], [1.056, 1.121, 12.44], [1.148, 0.007, 9.87], [5.802, 5.609, 21.954], [7.057, 2.107, 23.536], [8.967, 0.395, 16.105], [8.127, 9.162, 20.004], [8.526, 5.611, 22.141], [5.803, 2.108, 21.954], [5.765, 0.358, 23.911], [3.518, 3.022, 16.13], [5.764, 7.364, 23.91], [1.825, 5.659, 18.696], [3.855, 3.803, 14.067], [8.412, 2.266, 18.661], [0.51, 3.86, 23.902], [9.642, 7.36, 22.429], [1.639, 2.196, 19.236], [9.491, 7.272, 20.334], [3.856, 6.73, 17.391], [2.982, 10.476, 15.754], [2.001, 6.353, 16.681], [7.06, 9.106, 23.536], [6.852, 7.702, 19.821], [3.278, 2.11, 22.15], [5.806, 9.105, 21.952], [9.64, 3.86, 22.428], [0.511, 0.359, 23.903], [5.875, 5.283, 18.824], [8.527, 9.109, 22.142], [4.021, 3.846, 20.376], [5.631, 2.255, 18.665], [4.39, 7.362, 22.44], [2.017, 1.605, 14.878], [8.207, 7.358, 23.959], [2.952, 3.86, 23.962], [4.075, 7.207, 20.304], [5.764, 3.862, 23.911], [10.359, 0.686, 17.568], [8.205, 3.86, 23.954], [1.802, 9.108, 23.536], [10.036, 3.94, 20.195], [0.51, 7.359, 23.903], [3.181, 1.234, 17.287], [6.696, 6.592, 16.656], [3.872, 5.465, 19.167], [6.325, 2.907, 13.804], [10.278, 1.958, 19.553], [0.553, 5.604, 21.946], [7.286, 3.828, 20.611], [1.804, 5.607, 23.534], [7.059, 5.61, 23.535], [2.076, 4.463, 16.004], [1.75, 9.063, 19.327], [8.918, 8.996, 18.178], [9.641, 0.36, 22.43], [3.275, 9.112, 22.15], [2.951, 0.36, 23.965], [3.276, 5.611, 22.148], [0.55, 2.108, 21.948], [8.207, 0.358, 23.957], [4.391, 0.36, 22.441], [2.284, 9.066, 13.99], [7.272, 5.796, 20.173], [0.455, 9.219, 17.903], [3.605, 9.079, 19.817], [4.392, 3.862, 22.439], [3.668, 3.786, 17.917], [3.568, 2.18, 19.269], [1.895, 8.952, 16.55], [0.552, 9.105, 21.948], [8.523, 2.109, 22.142], [1.804, 2.109, 23.534], [2.95, 7.36, 23.963], [10.41, 5.75, 19.414], [4.371, 8.949, 15.533], [7.06, 9.077, 16.442], [8.627, 4.329, 15.836], [3.291, 6.493, 14.687], [7.029, 0.261, 20.189], [4.055, 0.447, 20.305], [3.784, 7.595, 11.869], [4.857, 9.151, 18.248], [2.138, 4.843, 13.847], [8.543, 7.568, 16.676], [3.794, 7.967, 13.734], [9.465, 5.047, 14.427], [6.964, 2.13, 19.868], [8.644, 5.492, 9.919], [9.713, 0.211, 20.317], [8.384, 4.83, 12.888], [0.152, 8.098, 14.129], [8.896, 6.81, 14.753], [5.451, 4.092, 15.93], [6.981, 4.69, 17.232], [0.737, 6.184, 14.674], [5.508, 8.159, 16.849], [9.743, 9.102, 15.681], [0.139, 7.068, 17.477]]}, "structure_after_r2SCAN": {"cell_angstrom": [10.5, 10.5, 29.0], "elements": "O O Si O O O O O O O Si O O O Si Si O O Si Si O O Si Si O O Si O Si Si O Si Si Si Si Si O Si Si O Si O Si O O O O O Si O O O O O O Si O O O O O O O Si O O Si O O O O O O Hf Hf Hf O O O Hf O O O O O Hf O O O Hf Hf Hf O O O Hf O O O O O Hf O O O O O O O Hf O O O O Hf O Hf O O Hf Hf O O O Hf O O O O O Hf O Hf Hf Hf Hf O Hf O O O Hf O Hf O O O O O O O O Sc Sc Nb Nb Nb O O O Sc O O Sc O Nb O O", "tags": "101000101101001011110110100000111000111111111010111100001000001000010111221122212111221111121222212112122121221211111212211122222221111211122221111111111111111111111111", "positions_angstrom": [[8.651, 8.628, 9.982], [10.096, 2.97, 5.959], [2.006, 0.624, 11.196], [10.276, 7.886, 8.082], [8.275, 9.634, 7.439], [0.673, 5.413, 7.2], [7.97, 3.25, 10.186], [6.567, 9.819, 5.294], [1.119, 6.291, 9.638], [7.334, 1.023, 15.499], [7.968, 6.648, 6.308], [6.063, 5.44, 13.581], [10.433, 0.871, 7.503], [6.603, 4.826, 8.3], [7.131, 5.62, 12.346], [10.237, 1.318, 5.949], [5.743, 8.375, 13.446], [10.02, 1.142, 14.754], [6.395, 9.531, 12.498], [1.571, 5.018, 10.523], [8.426, 7.992, 5.452], [2.92, 1.914, 10.814], [6.168, 1.34, 14.443], [3.906, 7.888, 7.858], [2.027, 5.409, 11.986], [9.047, 0.356, 5.324], [1.273, 0.52, 8.334], [5.052, 3.951, 6.478], [8.095, 9.594, 5.826], [8.754, 8.41, 8.39], [4.693, 1.208, 15.142], [4.126, 8.883, 10.847], [2.986, 2.701, 9.392], [2.573, 0.771, 5.794], [4.541, 2.48, 6.929], [5.128, 10.182, 5.959], [3.097, 9.969, 11.463], [0.76, 1.776, 13.947], [8.708, 8.264, 11.572], [7.649, 7.076, 11.95], [7.204, 4.677, 9.777], [5.643, 9.392, 11.063], [5.503, 4.052, 14.223], [2.754, 4.265, 9.687], [0.277, 3.983, 10.703], [2.347, 10.496, 7.23], [6.045, 0.442, 13.127], [4.578, 6.407, 7.709], [9.4, 4.027, 9.89], [0.529, 3.422, 13.805], [6.293, 5.078, 11.047], [8.624, 5.158, 18.421], [7.896, 7.128, 7.877], [5.435, 1.147, 6.641], [3.135, 2.264, 6.133], [9.962, 4.317, 6.921], [7.993, 9.513, 12.334], [4.354, 2.448, 8.536], [2.32, 7.533, 7.619], [6.473, 6.124, 5.951], [8.878, 5.3, 6.198], [1.109, 0.936, 5.114], [3.965, 8.553, 9.308], [0.96, 6.769, 8.094], [9.624, 3.639, 8.368], [4.681, 8.892, 6.844], [5.628, 5.337, 7.101], [1.764, 2.086, 8.56], [3.78, 10.468, 5.035], [10.142, 8.056, 12.266], [1.075, 1.035, 12.486], [1.176, 0.005, 9.876], [5.994, 5.197, 21.855], [7.248, 1.695, 23.437], [9.018, 0.338, 16.282], [8.278, 8.749, 19.952], [8.717, 5.199, 22.042], [5.994, 1.696, 21.854], [5.956, -0.054, 23.811], [3.585, 2.829, 16.03], [5.955, 6.952, 23.811], [1.94, 5.404, 18.569], [3.951, 3.673, 13.941], [8.58, 1.592, 18.254], [0.702, 3.448, 23.803], [9.833, 6.947, 22.33], [1.84, 1.831, 19.27], [9.716, 6.926, 20.223], [3.989, 6.502, 17.326], [3.018, 10.287, 15.704], [2.113, 6.234, 16.594], [7.251, 8.694, 23.437], [7.056, 7.258, 19.76], [3.469, 1.698, 22.051], [5.997, 8.692, 21.853], [9.831, 3.447, 22.329], [0.702, -0.053, 23.804], [5.97, 4.925, 18.7], [8.718, 8.696, 22.043], [4.225, 3.492, 20.268], [5.779, 1.827, 18.465], [4.581, 6.95, 22.341], [2.097, 1.515, 14.884], [8.398, 6.945, 23.86], [3.143, 3.447, 23.863], [4.244, 6.815, 20.226], [5.955, 3.45, 23.812], [10.724, 0.403, 17.55], [8.396, 3.447, 23.855], [1.993, 8.696, 23.436], [10.188, 3.542, 20.02], [0.701, 6.947, 23.804], [3.304, 0.938, 17.244], [6.821, 6.435, 16.57], [3.957, 5.116, 19.056], [6.445, 2.824, 13.797], [10.485, 1.564, 19.434], [0.744, 5.191, 21.847], [7.501, 3.317, 20.341], [1.995, 5.195, 23.435], [7.25, 5.197, 23.436], [2.228, 4.346, 15.9], [1.938, 8.698, 19.179], [9.031, 8.783, 18.115], [9.832, -0.052, 22.331], [3.466, 8.7, 22.051], [3.142, -0.052, 23.866], [3.467, 5.199, 22.049], [0.741, 1.695, 21.849], [8.398, -0.054, 23.858], [4.582, -0.052, 22.342], [2.364, 8.998, 13.912], [7.339, 5.332, 20.08], [0.571, 8.93, 17.826], [3.746, 8.689, 19.774], [4.583, 3.45, 22.34], [3.729, 3.451, 17.859], [3.754, 1.807, 19.2], [1.966, 8.605, 16.41], [0.743, 8.692, 21.849], [8.714, 1.696, 22.042], [1.995, 1.697, 23.435], [3.141, 6.947, 23.864], [10.505, 5.401, 19.238], [4.445, 8.83, 15.501], [7.131, 8.92, 16.425], [8.748, 4.246, 15.723], [3.426, 6.387, 14.593], [7.147, -0.163, 20.082], [4.21, 0.06, 20.223], [3.817, 7.59, 11.796], [5.051, 8.85, 18.26], [2.261, 4.75, 13.774], [8.632, 7.458, 16.547], [3.871, 7.897, 13.666], [9.596, 4.963, 14.326], [7.154, 1.646, 19.591], [8.651, 5.5, 9.895], [9.866, -0.16, 20.224], [8.474, 4.774, 12.811], [0.228, 8.039, 14.119], [9.025, 6.749, 14.636], [5.477, 3.971, 15.868], [7.086, 4.542, 17.073], [0.852, 6.09, 14.603], [5.59, 7.964, 16.775], [9.821, 9.041, 15.69], [0.184, 6.8, 17.378]]}, "run_times": ["melt and quench of 2 cells with the learned potential PET-MAD, 64 runs (168 atoms): 2,104 to 5,550 s each on 4 vCPUs (AMD EPYC, Intel Xeon).", "r²SCAN relaxation, 128 runs (168 atoms): 101 to 1,248 s each on 16 vCPUs (AMD EPYC, Intel Xeon).", "HSE06 single point, 4 runs (168 atoms): 422 to 907 s each on 16 vCPUs (AMD EPYC, Intel Xeon)."]}